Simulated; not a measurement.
{"fragment": "Zn(hfac)", "formula": "ZnC5HO2F6", "abbreviations": {"hfac": "hexafluoroacetylacetonate, C5HO2F6"}, "face": "Ru(0001)", "about": "Part of a network of reactions for the thermal atomic layer deposition of Ru on itself. The slab was cut from the crystal at rev-vdW-DF2's lattice (a = 2.711, c = 4.276 Å), and is 6.4 Å thick, with its lowest 50% of atoms held. In rev-vdW-DF2's tests of this slab with Cl, CO and an adatom, a finer k-mesh than the energies' moved an energy of adsorption by up to 0.01 eV (0.5%), a wider cell (where the site was the same) by 0.01 eV (0.6%), and more held layers by 0.07 eV (3.3%), where the percentages are of those energies' mean size.", "method": "Plane-wave PAW DFT. rev-vdW-DF2 made the structures and vibrations, from starts that learned potentials proposed, and r²SCAN+rVV10, optB88-vdW and RPBE are single points on those structures. optB88-vdW is close kin to rev-vdW-DF2, so their agreement shows little, and RPBE has no dispersion, so it binds large fragments too weakly. A star marks what is adsorbed. Each fragment is alone in its cell on a clean face, where a film that grows is crowded and rough. Energies are electronic, with no zero-point energy unless they say so. The slab is Ru100, with its lowest 50 atoms held, in a cell of 1.59 nm² by 25 Å, with a dipole correction. Its k-mesh is 2×2 shifted for structures and 3×3 shifted for energies, which are extrapolated from a Gaussian smearing of 0.2 eV. Each energy had a search for lower electronic states. rev-vdW-DF2's also tested for a magnet, and the other methods have spin only where it found one. Free molecules and solids were relaxed in rev-vdW-DF2 too, in cells and meshes of their own, and each method has one cutoff for them and the slab. Atoms count as bonded within 1.22 times the sum of their covalent radii plus 0.1 Å, and hollows of different stacking aren't told apart. Wavenumbers are with the slab held still, so by the reduced mass the stretch of a bond to one of its atoms is too low, by up to about half where that atom is much the lighter.", "search": "The learned potential PET-MAD relaxed 112 starts, which were made by docking it at random sites. It then tried 96 changes to the lowest. Another learned potential relaxed 144 more starts. DFT relaxed 4 of the proposed structures.", "known_errors": ["Against 9 binding energies of H, O and small molecules on Ru, Rh and Ir, derived from measurements, the mean absolute error was 0.33 eV (29% of the mean size) in rev-vdW-DF2, 0.49 (43%) in r²SCAN+rVV10, 0.33 (29%) in optB88-vdW and 0.29 (25%) in RPBE. In rev-vdW-DF2, all of them were too strong. RPBE's error is mostly that of NH₃ and two alkanes, which it binds too weakly or not at all. In rev-vdW-DF2, 7 differences between them of over 0.2 eV (0.61 on average) were 25% off, and 100% had the right sign. So rev-vdW-DF2 missed our pass mark (0.2 eV and 25%, with differences under 50% off and 85% right in sign). Trends between faces are barely tested. No measured case had a halogen, a precursor or a large ligand, or was on Mo or a compound.", "In all 26 whole reactions that were checked against tabulated enthalpies (of metal halides, carbonyls and RuO₄), all four methods put the way from the gaseous precursor to the film too far uphill, by a mean 1.6 to 1.9 eV a molecule (47% to 57% of the mean size). Their spread doesn't show this error, and how it's shared among the steps is unknown.", "A random 75 early fragments were searched again, about three times as hard and from another seed. In rev-vdW-DF2 that found a state over 0.1 eV lower (3% of a mean formation energy) in 6 of them, by at most 0.8 eV. The larger ones among them had had about 50 to 65 starts on PET-MAD, where later ones have 112."], "first_starts_that_became_something_else_on_PET-MAD": {"Zn(CF3C(O)CC(CF3)O)* + H*": 5, "Zn(CF2C(O)CHC(CF3)O)* + F*": 3, "Zn* + hfac*": 1, "Zn(CF3C(O)CHC(CF)O)* + 2 F*": 1}, "formation_energy_eV": {"reaction": "Zn(solid) + 2 H2O(g) + 5 CH4(g) + 6 HF(g) → Zn(hfac)* + 14.5 H2(g)", "rev-vdW-DF2": 7.22, "r²SCAN+rVV10": 7.49, "optB88-vdW": 6.93, "RPBE": 11.01, "range": "4.08 eV, 50% of their mean size (0.56 eV without RPBE)", "signs": "agree"}, "in_rev-vdW-DF2": {"bonded": "Zn to 3 Ru; O to 1 Ru (×2); C to 1 Ru (×3)", "bonds_to_the_slab_Å": {"Zn1–Ru(s)": [2.51, 2.68, 2.98], "O2–Ru(s)": [2.12], "C3–Ru(s)": [2.18], "C4–Ru(s)": [2.24], "C6–Ru(s)": [2.2], "O7–Ru(s)": [2.19]}, "own_bonds_Å": {"Zn1–O2": 2.14, "O2–C3": 1.4, "C3–C4": 1.48, "C4–C6": 1.44, "Zn1–O7": 2.07, "C6–O7": 1.37, "C6–C8": 1.52, "C8–F9": 1.35, "C8–F10": 1.35, "C8–F11": 1.38, "C3–C12": 1.53, "C12–F13": 1.36, "C12–F14": 1.35, "C12–F15": 1.36}, "bader_charge_e": -0.95, "bader_charges_e": {"Zn1": 0.64, "O2": -1.03, "C3": 0.41, "C4": -0.12, "C6": 0.49, "O7": -1.06, "C8": 1.7, "F9": -0.64, "F10": -0.61, "F11": -0.63, "C12": 1.72, "F13": -0.64, "F14": -0.64, "F15": -0.62}, "work_function_eV": {"clean": 5.29, "with_it": 5.32}, "d_band_centre_of_the_bonded_atoms_when_clean_eV": -1.46, "largest_move_of_a_slab_atom_Å": 0.12, "wavenumbers_cm-1": "40 54 60 61 74 80 87 118 136 161 176 195 209 234 262 310 330 341 376 399 459 465 484 509 547 563 608 631 679 727 768 772 877 949 959 1022 1049 1086 1092 1144 1171 1208 1243 1388 3050", "poses_and_their_eV_above_it_on_the_structures_mesh": [["Zn to 3 Ru; O to 1 Ru (×2); C to 1 Ru (×3)", 0.0], ["Zn to 3 Ru; O to 1 Ru (×2); C to 1 Ru (×3)", 0.04], ["Zn to 3 Ru; O to 2 Ru; C to 1 Ru (×2)", 0.24]], "structure_Å": "Zn1 0.00 0.00 2.13; O2 1.63 -1.37 1.94; C3 1.72 -2.77 2.05; C4 0.43 -3.49 2.15; H5 0.51 -4.49 2.59; C6 -0.91 -2.95 2.16; O7 -1.28 -1.62 2.14; C8 -1.92 -3.73 2.99; F9 -1.71 -5.07 2.98; F10 -1.91 -3.33 4.28; F11 -3.20 -3.52 2.54; C12 2.69 -3.12 3.17; F13 2.86 -4.46 3.29; F14 3.91 -2.57 2.99; F15 2.23 -2.67 4.37; Ru(s) -1.78 -1.18 0.05; Ru(s) 1.00 -1.15 -0.07; Ru(s) -0.45 1.25 0.01; Ru(s) 2.26 -3.47 0.06; Ru(s) -0.47 -3.56 0.10"}, "doubts": ["Some of these results are doubtful; see the notes after them."], "notes_on_the_results": {"doubts": ["In DFT 1 of its 4 starts didn't stay whole, and the lowest of those became Zn* + hfac*, so this minimum may be a high and short-lived one, whose energy is no guide to how strongly the face binds it."]}, "run_times": ["a search for a fragment's poses with the learned potential PET-MAD (115 atoms): 1,072 s on 16 vCPUs (AMD EPYC).", "relaxations with a learned potential, and not DFT (115 atoms): 16 s on one shared H100.", "rev-vdW-DF2 relaxation of a slab, 5 runs (100 to 115 atoms): 82 to 296 s each on 16 vCPUs (AMD EPYC).", "rev-vdW-DF2 single point on a slab, with a search for lower electronic states, 2 runs (100 atoms): 47 to 779 s each on 16 vCPUs (AMD EPYC).", "r²SCAN+rVV10 single point on a slab, with a search for lower electronic states, 2 runs (100 to 115 atoms): 266 to 440 s each on 16 vCPUs (AMD EPYC).", "optB88-vdW single point on a slab, with a search for lower electronic states, 2 runs (100 to 115 atoms): 78 to 162 s each on 16 vCPUs (AMD EPYC).", "RPBE single point on a slab, with a search for lower electronic states, 2 runs (100 to 115 atoms): 54 to 286 s each on 16 vCPUs (AMD EPYC, Intel Xeon).", "a run of the DFT code that needed more memory (115 atoms): 1,659 s on 16 vCPUs (Intel Xeon).", "rev-vdW-DF2 single point on a slab, with a search for lower electronic states (115 atoms): 1,336 s on 32 vCPUs (Intel Xeon).", "rev-vdW-DF2 force constants of an adsorbate by finite differences in the DFT code, 3 runs (115 atoms): 981 to 1,748 s each on 16 vCPUs (AMD EPYC, Intel Xeon)."]}